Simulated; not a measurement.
{"formula": "C11H13ClN2O2", "space_group": "P2_1", "property": "relaxed structure and formation energy", "method": {"name": "r²SCAN+rVV10", "program": "dft", "known_error": "On molecular and organic crystals with hydrogen in our tests, none with a Hubbard U, it put 14 formation energies 0.1 eV per atom below their measured enthalpies, and made volumes 5% too small, on average. Its competing phases and elements may have used any of our builds. Put on one zero, their energies agreed within 0.13 meV per atom in nine of ten, but about one magnetic run in fifty ended in another state."}, "notes": ["The hull is built from a list of measured and predicted phases of these elements, in the same method. Most of those were relaxed by a learned potential and then loosely by DFT, which in a few left the potential's cell as it was.", "The formation energy leaves out zero-point energy, which matters with so much hydrogen, and in our tests those of compounds rich in N–H bonds lay 0.06 to 0.19 eV per atom below their measured enthalpies.", "The cohesive energy is relative to free atoms, and not to free molecules.", "An organic compound can lie far above the hull and still keep, since its bonds change only over high barriers.", "The groups are judged by their atoms' distances, and leave out bonds to metals.", "A label such as C1 counts that element's sites, in the structure's order.", "The formation energy is relative to graphite, H₂ molecules, O₂ molecules, N₂ molecules and Cl₂ molecules.", "Our list of phases has no other structure of this formula, so none was compared.", "In a crystal of molecules, the gap in r²SCAN+rVV10 was typically 35 to 45% narrower than by G₀W₀ in our tests."], "structure": {"cell": {"a": 7.394, "b": 5.247, "c": 14.329, "beta": 99.12}, "sites": [["C", "2a", 0.0016, 0, 0.3384], ["C", "2a", 0.0213, 0.7832, 0.3986], ["C", "2a", 0.1562, 0.1463, 0.3293], ["C", "2a", 0.188, 0.5172, 0.7023], ["C", "2a", 0.1899, 0.7095, 0.4492], ["C", "2a", 0.2738, 0.3148, 0.6666], ["C", "2a", 0.2721, 0.7167, 0.7703], ["C", "2a", 0.3089, 0.6305, 0.8737], ["C", "2a", 0.3237, 0.0728, 0.3791], ["C", "2a", 0.3408, 0.8577, 0.4383], ["C", "2a", 0.4406, 0.4081, 0.89], ["H", "2a", 0.0415, 0.7051, 0.8927], ["H", "2a", 0.079, 0.3917, 0.8775], ["H", "2a", 0.1545, 0.532, 0.9799], ["H", "2a", 0.1463, 0.312, 0.2837], ["H", "2a", 0.1787, 0.0233, 0.5677], ["H", "2a", 0.1825, 0.8834, 0.7663], ["H", "2a", 0.2031, 0.5415, 0.4938], ["H", "2a", 0.323, 0.8082, 0.1365], ["H", "2a", 0.3692, 0.7897, 0.917], ["H", "2a", 0.4035, 0.7816, 0.7535], ["H", "2a", 0.4163, 0.2605, 0.6793], ["H", "2a", 0.4451, 0.1823, 0.372], ["H", "2a", 0.4746, 0.8054, 0.4758], ["O", "2a", 0.4092, 0.2148, 0.9313], ["O", "2a", 0.4101, 0.9544, 0.1467], ["N", "2a", 0.1361, 0.5588, 0.9072], ["N", "2a", 0.1487, 0.1752, 0.6062], ["Cl", "2a", 0.111, 0.5607, 0.1247]], "relaxed_in": "r²SCAN+rVV10", "before_relaxation": {"source": "a measured one from the Crystallography Open Database", "space_group": "P2_1", "cell": {"a": 7.45, "b": 5.3, "c": 14.67, "beta": 98.8}, "sites": [["C", "2a", 0.0026, 0, 0.3372], ["C", "2a", 0.0224, 0.7954, 0.3963], ["C", "2a", 0.1515, 0.157, 0.3273], ["C", "2a", 0.1868, 0.5129, 0.7044], ["C", "2a", 0.189, 0.7246, 0.4475], ["C", "2a", 0.2679, 0.3169, 0.6691], ["C", "2a", 0.2734, 0.7117, 0.773], ["C", "2a", 0.31, 0.6202, 0.8738], ["C", "2a", 0.3164, 0.0824, 0.3789], ["C", "2a", 0.3375, 0.8804, 0.4396], ["C", "2a", 0.4332, 0.3863, 0.8909], ["H", "2a", 0.05, 0.7001, 0.897], ["H", "2a", 0.053, 0.3801, 0.895], ["H", "2a", 0.131, 0.5461, 0.975], ["H", "2a", 0.136, 0.3121, 0.28], ["H", "2a", 0.174, 0.0121, 0.571], ["H", "2a", 0.183, 0.8631, 0.769], ["H", "2a", 0.2, 0.5621, 0.49], ["H", "2a", 0.326, 0.7851, 0.135], ["H", "2a", 0.353, 0.7481, 0.926], ["H", "2a", 0.358, 0.8501, 0.751], ["H", "2a", 0.4, 0.2551, 0.688], ["H", "2a", 0.423, 0.1891, 0.371], ["H", "2a", 0.467, 0.8051, 0.481], ["O", "2a", 0.4004, 0.2059, 0.9283], ["O", "2a", 0.4185, 0.9352, 0.1456], ["N", "2a", 0.1331, 0.5545, 0.9057], ["N", "2a", 0.1466, 0.1807, 0.608], ["Cl", "2a", 0.113, 0.5491, 0.1202]]}}, "values": {"formation_energy_eV_per_atom": -0.286, "energy_above_hull_meV_per_atom": 155, "cohesive_energy_eV_per_atom": 4.83, "band_gap_eV": 3.46, "gap_is_direct": true, "least_direct_gap_eV": 3.46, "density_g_per_cm3": 1.46, "volume_Å3_per_atom": 9.46, "magnetic_order": "none", "covalent_groups_of_non_metals_per_formula_unit": {"C11H13N2O2": 1}, "dimensions_of_bonding": 0, "is_polar": true, "nearest_neighbours_Å": {"H–O": 1.0, "H–N": 1.01, "C–H": 1.08, "C–O": 1.21, "C–N": 1.37, "C–C": 1.38, "H–Cl": 2.02}, "neighbours": {"C1 and C4": "3 C at 1.38 to 1.50 Å", "C2": "1 N at 1.37 Å and 2 C at 1.39 and 1.42 Å", "C3, C5, C9 and C10": "1 H at 1.08 Å and 2 C at 1.38 to 1.41 Å (C–C–C 117 to 122°)", "C6": "1 H at 1.08 Å, 1 N at 1.37 Å and 1 C at 1.38 Å (N–C–C 110°)", "C7": "2 H at 1.09 Å (107° apart) and 2 C at 1.50 and 1.53 Å (C–C–C 115°)", "C8": "1 H at 1.09 Å, 1 N at 1.48 Å and 2 C at 1.51 and 1.53 Å", "C11": "2 O at 1.21 and 1.32 Å (126° apart) and 1 C at 1.51 Å", "H1, H2 and H3": "1 N at 1.04 Å, facing 1 Cl at 2.16 to 2.23 Å (N–H···Cl 152 to 168°)", "H4, H6, H7, H9, H10, H11, H12 and H13": "1 C at 1.08 to 1.09 Å", "H5": "1 N at 1.01 Å", "H8": "1 O at 1.00 Å, facing 1 Cl at 2.02 Å (O–H···Cl 169°)", "O1": "1 C at 1.21 Å", "O2": "1 H at 1.00 Å and 1 C at 1.32 Å", "N1": "3 H at 1.04 Å and 1 C at 1.48 Å", "N2": "1 H at 1.01 Å and 2 C at 1.37 Å (C–N–C 109°)", "Cl": "1 H at 2.02 Å"}, "lowest_mixture_of_other_formulas": [{"formula": "C", "share_of_atoms": 0.362}, {"formula": "NH3·H2O", "space_group": "Pbca", "share_of_atoms": 0.241, "formation_energy_eV_per_atom": -0.675}, {"formula": "NH4Cl", "space_group": "P-43m", "share_of_atoms": 0.207, "formation_energy_eV_per_atom": -0.706, "structure_is_from": "the Materials Project"}, {"formula": "H2O", "space_group": "R-3", "share_of_atoms": 0.103, "formation_energy_eV_per_atom": -1.067, "structure_is_from": "the Materials Project"}, {"formula": "CH4", "space_group": "I-43m", "share_of_atoms": 0.086, "formation_energy_eV_per_atom": -0.258, "structure_is_from": "the Materials Project"}], "energy_above_that_mixture_meV_per_atom": 155}, "measured": ["Measured at an unlisted temperature: a = 7.450 Å, b = 5.300 Å, c = 14.670 Å and β = 98.80° (Takigawa et al., Bulletin of the Chemical Society of Japan, 1966; COD 5000017). The relaxed volume is 4.1% smaller. In the measured cell, the relaxed fractional coordinates put every atom but H within 0.13 Å of its measured place, and every H within 0.50 Å. A measured place of H is often rough, above all where it was found with X-rays, which hardly see H and put it too near the atom that it is bonded to. One C atom's 2 nearest O in the measured crystal lie at a mean of 1.24 Å, and in the relaxed one the same atoms lie at a mean of 1.27 Å. Either the calculation or the measurement may be at fault, since published coordinates are often much less sure than the cell."], "notes_on_the_results": {"notes": ["DFT reaches this structure both by itself and after a learned potential has taken the relaxation's first steps. No distortion of lower symmetry was looked for, except any that an order of spins or orbitals brings, so the crystal may be unstable against one.", "The strongest bonds, judged by their lengths, form separate C₁₁H₁₃O₂N₂ groups and single Cl atoms, and the shortest contact between those is H–Cl at 2.02 Å. Between atoms other than H it is O–Cl at 3.01 Å.", "No moments survive from a start with parallel spins.", "The band gap is direct, at a point near k = (0.01, 0.46, 0.1). The valence bands are as high at the zone-boundary point k = (0, 0.5, 0.5), to within 0.01 eV. Here k is in the reciprocal axes of the conventional cell."]}, "run_times": {"relaxation_and_ground_state": ["The learned potential PET-MAD, first guess at the structure, which DFT may not use (58 atoms): 39 s on 4 vCPUs (AMD EPYC).", "r²SCAN+rVV10 single point, 2 runs (58 atoms, 18 k-points, spin-polarised): 12 to 26 s each on 16 vCPUs.", "r²SCAN+rVV10 relaxation, 4 runs (58 atoms): from 11 s (12 k-points, 5 steps) to 28 s (18 k-points, 13 steps) on 16 vCPUs (AMD EPYC), summing to 75 s.", "r²SCAN+rVV10 single point with band energies, 3 runs (58 atoms, 18 k-points): from 18 s (bands at 12 k-points) to 23 s (bands at 16 k-points) on 16 vCPUs, summing to 62 s.", "Together these used 49 vCPU-minutes."]}}